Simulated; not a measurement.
{"formula": "Sc3NiAl5", "space_group": "P-62m", "property": "optical response and colour of a metal", "method": {"name": "r²SCAN", "program": "dft", "known_error": "In our tests on 21 metals, its reflectance near 633 nm missed the measured one by 4 percentage points in the median, but by 19 to 28 in copper, TiN and AuAl₂, and in an earlier test by 38 in VN."}, "notes": ["The spectrum is that of independent particles, without local fields or spin–orbit coupling. The free electrons' damping isn't calculated, but taken as 0.1 eV. The transitions between bands are smeared by 0.1 eV, and their lifetimes, which would smooth peaks and dips, are left out.", "A reflectance is a flat surface's at normal incidence, and the colour is that of its mirror reflection in daylight. They and ε are means over polarisations. The film is free-standing and has that mean ε, and the sunlight is AM1.5G. The sphere is far smaller than the wavelength, and a value for a range is a mean over photon energy. The dip is the lowest clear local minimum from 390 to 750 nm, and its place is only rough.", "The lowest plasmon is taken as the first energy at which ε₁ rises through zero with an ε₂ under 2, or under 5 if that zero is sharp. The strongest peak of energy loss can lie far higher. Over 8 eV ε₁ often grazes zero, so the plasmon can be many eV wide, and another zero could have counted. Its energy hasn't been tested against measurement."], "structure": {"cell": {"a": 6.696, "c": 4.069}, "sites": [["Sc", "3f", 0.4065, 0, 0], ["Ni", "1a", 0, 0, 0], ["Al", "2d", "1/3", "2/3", 0.5], ["Al", "3g", 0.768, 0, 0.5]], "relaxed_in": "r²SCAN", "starting_structure": "a guess, made by putting other elements into a known structure and scaling its cell"}, "values": {"unscreened_plasma_energy_of_free_electrons_eV": 3.21, "least_unscreened_plasma_energy_over_polarisations_eV": 2.87, "polarisation_of_plasmon_and_onset": "across c", "lowest_plasmon_eV": 14.89, "interband_onset_eV": null, "reflectance_percent": {"450 nm": 47, "550 nm": 54, "633 nm": 57, "650 nm": 57}, "permittivity_at_633_nm": {"ε1": -1.5, "ε2": 23}, "dip_in_reflectance": {"wavelength_nm": 430, "reflectance_percent": 44}, "interband_ε2": {"0.5 eV": 45, "0.75 eV": 34, "1 eV": 28, "1.25 eV": 31, "1.5 eV": 28, "2 eV": 22, "3 eV": 13, "5 eV": 9.3}, "plasmonic_quality_−ε1/ε2_at_633_nm": 0.07, "colour_CIELAB": {"L*": 79, "a*": -1, "b*": 6, "C*": 6}, "sunlight_absorbed_by_an_opaque_piece_percent": 44, "daylight_through_a_10_nm_film_percent": 23, "width_of_hyperbolic_range_eV": 0.0, "absorption_of_a_small_sphere_in_water_um2_per_um3": {"400 to 700 nm": 16, "700 to 1350 nm": 4.8}, "mean_interband_ε2_from_800_to_2500_nm": 32}, "ground_state": {"method": "r²SCAN", "program": "dft", "energy_above_hull_meV_per_atom": 0, "magnetic_order": "none"}, "notes_on_the_results": {"notes": ["The free electrons' plasma energy is 3.21 eV (3.4 across c and 2.9 along c). The plasmon is given for light polarised across c, where the crystal conducts best. That polarisation's ε₁ first rises through zero at 0.69 eV, but with an ε₂ of 39 that is too damped to count as a plasmon. The lowest zero that is sharp, or has little loss, is the plasmon at 14.89 eV.", "For light polarised across c, the ε₂ of the transitions between bands is already over 1 at 0.3 eV, the lowest energy that is looked at, so no onset is given. A clear window, in which it stays under 1 just above the plasmon, is looked for only where the plasmon lies under 5 eV.", "At 633 nm, by axis, ε is −4.3 + 25i across c and 4.0 + 20i along c. Depending on the polarisation, it reflects 60% across c and 50% along c, a contrast of 10 points.", "The absorption of a small sphere of it in water has no strong, clear peak between 0.5 and 5 eV, but rises to 56 μm² per μm³ by 5 eV. The sphere's plasmon needs ε₁ near −3.5 and a small ε₂.", "From 2.71 eV to 3.91 eV, ε₁ is negative for one polarisation and positive for another, and that is the widest of several such stretches. But to count as hyperbolic it has to be larger in size than ε₂ in both, and no such range is 0.05 eV wide. Within that stretch it comes nearest at 3.32 eV, where ε is −3.1 + 12i across c and 7.0 + 15i along c."]}, "run_times": {"this_property": ["r²SCAN single point with independent-particle optics (9 atoms, 539 k-points, 102 bands, k·p interpolation between the k-points): 62 s on 4 vCPUs (AMD EPYC)."]}}